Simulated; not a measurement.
{"formula": "ScHfAl", "space_group": "P6_3/mmc", "property": "optical response and colour of a metal", "method": {"name": "r²SCAN", "program": "dft", "known_error": "In our tests on 21 metals, its reflectance near 633 nm missed the measured one by 4 percentage points in the median, but by 19 to 28 in copper, TiN and AuAl₂, and in an earlier test by 38 in VN."}, "notes": ["The spectrum is that of independent particles, without local fields or spin–orbit coupling. The free electrons' damping isn't calculated, but taken as 0.1 eV. The transitions between bands are smeared by 0.1 eV, and their lifetimes, which would smooth peaks and dips, are left out.", "A reflectance is a flat surface's at normal incidence, and the colour is that of its mirror reflection in daylight. They and ε are means over polarisations. The film is free-standing and has that mean ε, and the sunlight is AM1.5G. The sphere is far smaller than the wavelength, and a value for a range is a mean over photon energy. The dip is the lowest clear local minimum from 390 to 750 nm, and its place is only rough.", "These are the figures of the magnetic order that is given, and can change much with that order. The plasma energy and colour can be far off if the moments are false. Its magnetic order, with its orbitals, has less symmetry than the structure, and so adds to any difference between polarisations. Domains, or warmth, would average that part out.", "The lowest plasmon is taken as the first energy at which ε₁ rises through zero with an ε₂ under 2, or under 5 if that zero is sharp. The strongest peak of energy loss can lie far higher. Over 8 eV ε₁ often grazes zero, so the plasmon can be many eV wide, and another zero could have counted. Its energy hasn't been tested against measurement."], "caution": "The crystal's structure or ground state is in some doubt; see the notes after the results.", "structure": {"cell": {"a": 4.84, "c": 6.024}, "sites": [["Sc", "2c", "1/3", "2/3", 0.25], ["Hf", "2a", 0, 0, 0], ["Al", "2d", "1/3", "2/3", 0.75]], "relaxed_in": "r²SCAN", "starting_structure": "a calculated one from the Alexandria database"}, "values": {"unscreened_plasma_energy_of_free_electrons_eV": 2.57, "polarisation_of_plasmon_and_onset": "along c", "lowest_plasmon_eV": 15.04, "interband_onset_eV": null, "reflectance_percent": {"450 nm": 42, "550 nm": 44, "633 nm": 46, "650 nm": 48}, "permittivity_at_633_nm": {"ε1": 1.2, "ε2": 13}, "dip_in_reflectance": {"wavelength_nm": 430, "reflectance_percent": 42}, "interband_ε2": {"0.5 eV": 73, "0.75 eV": 34, "1 eV": 23, "1.25 eV": 27, "1.5 eV": 27, "2 eV": 14, "3 eV": 14, "5 eV": 6.8}, "colour_CIELAB": {"L*": 72, "a*": 2, "b*": 2, "C*": 2}, "sunlight_absorbed_by_an_opaque_piece_percent": 47, "daylight_through_a_10_nm_film_percent": 32, "width_of_hyperbolic_range_eV": null, "absorption_of_a_small_sphere_in_water_um2_per_um3": {"400 to 700 nm": 16, "700 to 1350 nm": 5.7}, "mean_interband_ε2_from_800_to_2500_nm": 32}, "ground_state": {"method": "r²SCAN", "program": "dft", "energy_above_hull_meV_per_atom": 60, "magnetic_order": "antiferromagnetic"}, "notes_on_the_results": {"notes": ["The free electrons' plasma energy is 2.57 eV (2.3 across c and 3.0 along c). The plasmon is given for light polarised along c, where the crystal conducts best. That polarisation's ε₁ first rises through zero at 0.25 eV, but with an ε₂ of 160 that is too damped to count as a plasmon. The lowest zero that is sharp, or has little loss, is the plasmon at 15.04 eV.", "Up to 8 eV, the mean ε₂ of the transitions between bands has a local peak of 10 at 6.5 eV. For light polarised along c, the ε₂ of the transitions between bands is already over 1 at 0.3 eV, the lowest energy that is looked at, so no onset is given. A clear window, in which it stays under 1 just above the plasmon, is looked for only where the plasmon lies under 5 eV.", "At 633 nm, by axis, ε is 2.7 + 15i across c and −1.9 + 11i along c.", "The absorption of a small sphere of it in water has no strong, clear peak between 0.5 and 5 eV, but rises to 77 μm² per μm³ by 5 eV. The sphere's plasmon needs ε₁ near −3.5 and a small ε₂.", "From 0.3 eV, the lowest energy that is looked at, to 1.52 eV, ε₁ is negative for one polarisation and positive for another, and that is the widest of several such stretches. But to count as hyperbolic it has to be larger in size than ε₂ in both, and no such range is 0.05 eV wide. Within that stretch it comes nearest at 0.99 eV, where ε is 9.1 + 24i across c and −9.0 + 23i along c.", "The order of its spins splits polarisations that the structure makes alike, so its contrast between polarisations and any hyperbolic range may owe something to that order, and aren't given as values.", "The remaining notes are on the crystal's structure and ground state.", "Only some starts reach its moments, and DFT often gives such a metal moments that the real one lacks, so this one's may not be real."]}, "run_times": {"this_property": ["r²SCAN single point with independent-particle optics (12 atoms, 400 k-points, 193 bands, k·p interpolation between the k-points, spin-polarised): 1.7 min on 16 vCPUs (AMD EPYC)."]}}